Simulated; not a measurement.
{"formula": "MgNiIn2", "space_group": "Cmcm", "property": "optical response and colour of a metal", "method": {"name": "r²SCAN", "program": "dft", "known_error": "In our tests on 21 metals, its reflectance near 633 nm missed the measured one by 4 percentage points in the median, but by 19 to 28 in copper, TiN and AuAl₂, and in an earlier test by 38 in VN."}, "notes": ["The spectrum is that of independent particles, without local fields or spin–orbit coupling. The free electrons' damping isn't calculated, but taken as 0.1 eV. The transitions between bands are smeared by 0.1 eV, and their lifetimes, which would smooth peaks and dips, are left out.", "A reflectance is a flat surface's at normal incidence, and the colour is that of its mirror reflection in daylight. They and ε are means over polarisations. The film is free-standing and has that mean ε, and the sunlight is AM1.5G. The sphere is far smaller than the wavelength, and a value for a range is a mean over photon energy. The dip is the lowest clear local minimum from 390 to 750 nm, and its place is only rough.", "The lowest plasmon is taken as the first energy at which ε₁ rises through zero with an ε₂ under 2, or under 5 if that zero is sharp. The strongest peak of energy loss can lie far higher. Over 8 eV ε₁ often grazes zero, so the plasmon can be many eV wide, and another zero could have counted. Its energy hasn't been tested against measurement."], "values": {"unscreened_plasma_energy_of_free_electrons_eV": 5.5, "least_unscreened_plasma_energy_over_polarisations_eV": 4.45, "polarisation_of_plasmon_and_onset": "along a", "lowest_plasmon_eV": 12.38, "interband_onset_eV": null, "reflectance_percent": {"450 nm": 66, "550 nm": 57, "633 nm": 54, "650 nm": 54}, "permittivity_at_633_nm": {"ε1": 1.9, "ε2": 23}, "dip_in_reflectance": {"wavelength_nm": 630, "reflectance_percent": 54}, "interband_ε2": {"0.5 eV": 65, "0.75 eV": 45, "1 eV": 32, "1.25 eV": 19, "1.5 eV": 17, "2 eV": 23, "3 eV": 15, "5 eV": 5.0}, "colour_CIELAB": {"L*": 80, "a*": -1, "b*": -8, "C*": 8}, "sunlight_absorbed_by_an_opaque_piece_percent": 35, "daylight_through_a_10_nm_film_percent": 16, "width_of_hyperbolic_range_eV": 0.0, "absorption_of_a_small_sphere_in_water_um2_per_um3": {"400 to 700 nm": 12, "700 to 1350 nm": 5.5}, "mean_interband_ε2_from_800_to_2500_nm": 32}, "structure": {"cell": {"a": 4.092, "b": 9.683, "c": 7.73}, "sites": [["Mg", "4c", 0, 0.0627, 0.25], ["Ni", "4c", 0, 0.7768, 0.25], ["In", "8f", 0, 0.3552, 0.0541]], "relaxed_in": "r²SCAN", "starting_structure": "a calculated one from the Alexandria database"}, "ground_state": {"method": "r²SCAN", "program": "dft", "energy_above_hull_meV_per_atom": 16, "magnetic_order": "none"}, "notes_on_the_results": {"notes": ["The free electrons' plasma energy is 5.50 eV (6.2 along a, 4.5 along b and 5.7 along c). The plasmon is given for light polarised along a, where the crystal conducts best. That polarisation's ε₁ first rises through zero at 2.05 eV, but with an ε₂ of 18 that is too damped to count as a plasmon. The lowest zero that is sharp, or has little loss, is the plasmon at 12.38 eV.", "Up to 8 eV, the mean ε₂ of the transitions between bands has a local peak of 27 at 2.4 eV. For light polarised along a, the ε₂ of the transitions between bands is already over 1 at 0.3 eV, the lowest energy that is looked at, so no onset is given. A clear window, in which it stays under 1 just above the plasmon, is looked for only where the plasmon lies under 5 eV.", "At 633 nm, by axis, ε is −1.3 + 19i along a, 5.4 + 34i along b and 1.4 + 16i along c. Depending on the polarisation, it reflects 54% along a, 60% along b and 48% along c, a contrast of 11 points by the unrounded values.", "The absorption of a small sphere of it in water has no strong, clear peak between 0.5 and 5 eV, but rises to 88 μm² per μm³ by 5 eV. The sphere's plasmon needs ε₁ near −3.5 and a small ε₂.", "From 1.26 eV to 2.04 eV, ε₁ is negative for one polarisation and positive for another, and that is the widest of several such stretches. But to count as hyperbolic it has to be larger in size than ε₂ in both, and no such range is 0.05 eV wide. Within that stretch it comes nearest at 1.52 eV, where ε is −5.2 + 15i along a, 10 + 27i along b and −13 + 13i along c."]}, "run_times": {"this_property": ["r²SCAN single point with independent-particle optics (8 atoms, 432 k-points, 216-point k-mesh for the optics, 111 bands, k·p interpolation between the k-points): 92 s on 4 vCPUs (AMD EPYC)."]}}